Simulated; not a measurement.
{"title": "BH₃(g) → BH₂* + H*, at the two atoms of one dimer (bare Si and bare C) on Si(001)-2×1", "sort": "dissociative adsorption", "process": "epitaxy on Si from the vapour, or its doping, pretreatment or contamination", "equation": "BH₃(g) → BH₂* + H*", "surface": "Si(001)-2×1: rows of dimers, eight to a cell. It is clean. The site is the two atoms of one dimer (Si and C), which are bare. In the equation, * marks a group on the surface.", "molecules": ["borane"], "series": [{"series": "dissociative adsorption, as the site's atoms change (reaction: BH₃(g) → BH₂* + H*; crystal: Si; face: (001)-2×1; cover of the other sites: none; site: the two atoms of one dimer)", "what_changes": "the site's atoms", "here": "at the two atoms of one dimer (bare Si and bare C)"}, {"series": "dissociative adsorption, as the reaction changes (crystal: Si; face: (001)-2×1; cover of the other sites: none; at the two atoms of one dimer (bare Si and bare C))", "what_changes": "the reaction", "here": "BH₃(g) → BH₂* + H*"}], "method": {"slab": "The slab has 7 atomic layers, and was built at the bulk's r²SCAN+rVV10 lattice constants. Its lowest two layers are held, as is the underside's ending of H. The top's reconstruction and cover were chosen, and weren't tested against others. For this record DFT relaxed all but the 64 held atoms of the slab's 144 (Si₁₁₁CH₃₂), in a periodic cell of 15.37 by 15.37 Å at 90° (2.36 nm²) that is 25 Å high.", "dft": "Plane-wave PAW DFT in our DFT code, with a cutoff of 510 eV (around which the plane waves fade out), the single k-point (0.25, 0.25), Gaussian smearing of 0.02 eV and a dipole correction. Each gas is one molecule in a box, at the same cutoff. Structures were converged on r²SCAN+rVV10's own forces, to 0.03 eV/Å unless a doubt says otherwise, by our optimiser, in which a learned potential only chooses the next point. Each energy is then a single point with a search for lower electronic states, magnetic ones included. The values in HSE06-D3(BJ), rev-vdW-DF2 and RPBE are such single points on r²SCAN+rVV10's structures, and not those methods' own minima or saddles. RPBE has no dispersion term, so can put a state that dispersion binds, as it does a large adsorbed molecule, far too high.", "search": "Paths were searched with the potential PET-MAD (PET-MAD-S 1.6, learned from r²SCAN without spin), with D3(BJ) added. From 2 choices of reacting atoms it relaxed 276 poses with the bonds half made, tried to climb from 18 of them to saddles, and drove the bonds from 46 other starts, and found 20 paths, repeats included. The choices were of these sorts: BH₂ goes to the Si atom and H to the C atom; BH₂ goes to the C atom and H to the Si atom. Some of those tries were on this slab with its other bare atoms of group IV capped by H, since the potential can let them catch the fragments. A saddle from there was only a first guess on the bare slab. One of the lowest paths was then tried in DFT. A lower path, or another reaction altogether, may exist. Any barrier between the gas and the path's start wasn't searched for in DFT.", "zero_point_terms": "They are harmonic, from the vibrations of 10 atoms at and around the reacting bonds, with all the others held. Each is for r²SCAN+rVV10's own states, and needn't suit a method whose value is between others."}, "known_errors": ["This sort of step missed our check against measurements. Against 3 measured activation energies of hydrides' and HCl's sticking on Si(001) and Ge(001), with zero-point terms added and the lowest of our mechanisms for each, r²SCAN+rVV10 was off by 0.33 eV on average (98% of their mean size), and too low in each. On the same structures the error was 0.26 eV (77%) in HSE06-D3(BJ), 0.21 eV (62%) in rev-vdW-DF2, 0.19 eV (57%) in RPBE. An apparent activation energy of sticking is only a rough measure of the saddle's energy from the gas.", "In 94 random steps of this kind, a second search with two to four times the tries found a path more than 0.1 eV lower, or one with no barrier, in 6, where barriers averaged 1.0 eV. Six slower ones hadn't ended, and neither search can find a mechanism that wasn't among its routes.", "On our structures, mostly of non-metals, VASP's single points repeated 133 of r²SCAN+rVV10's barriers to 0.008 eV on average (1% of their mean size), and 159 reaction energies to 0.012 eV (1%). A finer k-mesh moved such values by under 0.01 eV on average (under 1%), and by 0.17 eV at most.", "Energies are electronic ones, extrapolated to no smearing, with no zero-point, thermal or entropy terms and no spin–orbit coupling. They hold for this slab and coverage, and the slab's size wasn't varied for this case."], "doubts": ["Some of these results are doubtful; see the notes after them."], "reacting_bonds": {"site_and_mechanism": "BH₂ goes to the C atom and H to the Si atom", "bonds_to_form": ["B145–C12", "H146–Si11"], "bonds_to_break": ["B145–H146"]}, "outcome": "No barrier was found along this path. DFT followed it downhill to the reacted state. It starts 0.23 eV below the reactants apart, with the gas's nearest atom 3.4 Å from one of the surface's. That took a rough scan of the bonds' lengths out of a shallow minimum, which rose by no more than 0.02 eV.", "values": [{"quantity": "barrier from the path's start to its end", "definition": "No saddle was found, in r²SCAN+rVV10. The other methods didn't test that.", "eV": {"r²SCAN+rVV10": 0.0}}, {"quantity": "reaction energy", "definition": "The energy of the path's end less that of the reactants apart. It's negative where the step releases energy. The product is the minimum in which this path ends, and may not be the lowest.", "eV": {"r²SCAN+rVV10": -2.59, "HSE06-D3(BJ)": -2.69, "rev-vdW-DF2": -2.44, "RPBE": -2.06}, "agreement": "The slab's 3 methods with dispersion agree on the sign, and span 0.25 eV, or 10% of r²SCAN+rVV10's value. RPBE, without dispersion, has the same sign as r²SCAN+rVV10.", "zero_point_term_to_add_eV": {"r²SCAN+rVV10": 0.1}}, {"quantity": "reaction energy to the lowest product found", "definition": "The same equation's energy, to the lowest product of a separate search over sites and conformers, which a learned potential proposed and DFT relaxed. No path to that product was calculated. This case's series take this value. Its route or site, before it relaxed: BH₂ goes to the Si atom and H to the C atom. In it Si11 is bonded to C12, B145, Si27 and Si23; C12 is bonded to H146, Si11, Si28 and Si24; B145 is bonded to H148, H147, Si11, Si23 and Si7; H146 is bonded to C12.", "eV": {"r²SCAN+rVV10": -2.7, "HSE06-D3(BJ)": -2.72, "rev-vdW-DF2": -2.49, "RPBE": -2.13}, "agreement": "The slab's 3 methods with dispersion agree on the sign, and span 0.23 eV, or 9% of r²SCAN+rVV10's value. RPBE, without dispersion, has the same sign as r²SCAN+rVV10."}], "notes": ["HSE06-D3(BJ)'s values are less sure, since the program warned of the surface before the step and the path's end (dispersion reference change)."], "states": {"about": "All of these are r²SCAN+rVV10's, unless a key names another method. An atom's number is its place in the cell, and a bonded neighbour is any atom within about 1.3 times the sum of the covalent radii, which at a saddle can be a mere contact. Energies count from the surface before the step, with any arriving gas far away. Stiff vibrations are the harmonic ones above 1300 cm⁻¹, of the atoms around the reacting bonds alone. Bader's charges are left out where their basins were doubtful, and on a slab with covalent bonds between like atoms, where their signs can mislead. Löwdin's are on another scale, and are too positive by the electrons that their orbitals miss, as their mean shows. A slab's gap and edges are those of the whole thin slab at its k-points, surface states and underside included, so they aren't the material's own. Those points omit Γ, so they can overstate even the slab's gap, and serve only to compare states. Where a molecule has no bound empty level, its LUMO is a state of its box. The dipole is the whole cell's, and is positive where its positive end is on top.", "in_order": [{"state": "the surface before the step", "is": "a minimum", "bonded_neighbours_Å": {"Si11": "C12 1.80, Si27 2.35, Si23 2.35", "C12": "Si11 1.80, Si24 1.87, Si28 1.87"}, "loewdin_charges_e": {"Si11": 0.49, "C12": -0.85, "mean of all atoms": 0.04}, "gap_eV": {"r²SCAN+rVV10": 0.55, "HSE06-D3(BJ)": 0.94}, "band_edges_from_the_vacuum_eV": {"r²SCAN+rVV10": {"highest_filled": -5.27, "lowest_empty": -4.72}, "HSE06-D3(BJ)": {"highest_filled": -5.44, "lowest_empty": -4.5}}, "dipole_e_Å": -0.26}, {"state": "the arriving gas", "is": "a molecule of BH₃", "lengths_Å": {"B145–H146": 1.19}, "stiff_vibrations_per_cm": [2560, 2691, 2692], "bonded_neighbours_Å": {"B145": "H147 1.19, H148 1.19, H146 1.19", "H146": "B145 1.19"}, "loewdin_charges_e": {"B145": 0.02, "H146": 0.06, "mean of all atoms": 0.05}, "homo_lumo_gap_eV": {"r²SCAN+rVV10": 6.27, "HSE06-D3(BJ)": 7.17}}, {"state": "the path's start", "is": "no minimum, but the point from which DFT's free relaxation began, as the potential's search placed it", "energy_eV": -0.23, "lengths_Å": {"B145–C12": 3.5, "H146–Si11": 3.39, "B145–H146": 1.19}}, {"state": "the path's end", "is": "a minimum", "energy_eV": -2.59, "lengths_Å": {"B145–C12": 1.56, "H146–Si11": 1.51, "B145–H146": 2.24}, "stiff_vibrations_per_cm": [2096, 2541, 2615], "bonded_neighbours_Å": {"Si11": "H146 1.51, C12 2.02, Si27 2.38, Si23 2.38, B145 2.50", "C12": "B145 1.56, Si28 1.94, Si24 1.94, Si11 2.02", "B145": "H148 1.20, H147 1.20, C12 1.56, Si11 2.50", "H146": "Si11 1.51"}, "loewdin_charges_e": {"Si11": 0.44, "C12": -0.7, "B145": -0.02, "H146": -0.02, "mean of all atoms": 0.04}, "gap_eV": {"r²SCAN+rVV10": 0.61, "HSE06-D3(BJ)": 0.99}, "dipole_e_Å": -0.32, "other_bonds_since_the_reactants": "Si11–B145 formed"}]}, "structures": {"about": "Positions in Å of the reacting groups and the atoms that hold them, with the vacuum along +z. The slab is periodic in its plane, so two bonded atoms may be printed a cell apart. The minima and saddles are r²SCAN+rVV10's.", "the path's start": "Si11 8.86 7.69 14.47; C12 10.66 7.69 14.39; Si23 7.86 5.65 13.81; Si24 11.34 6.05 13.80; Si27 7.86 9.73 13.81; Si28 11.34 9.34 13.80; B145 10.35 8.01 17.87; H146 9.20 7.70 17.84; H147 11.19 7.18 18.07; H148 10.66 9.16 17.78", "the path's end": "Si11 8.76 7.69 14.78; C12 10.78 7.69 14.60; Si23 7.88 5.71 13.78; Si24 11.32 6.04 13.74; Si27 7.88 9.66 13.78; Si28 11.32 9.34 13.74; B145 10.85 7.69 16.15; H146 8.62 7.69 16.28; H147 10.90 6.65 16.76; H148 10.90 8.72 16.76"}, "notes_on_the_results": {"doubts": ["Off the path, the search met a minimum at -2.61 eV in r²SCAN+rVV10, in which bonds have already changed (Si11–B145 and Si11–H147 formed, and B145–H147 parted). So there may be an easier way, and no value counts from it.", "The program warned of the lowest product in HSE06-D3(BJ) (dispersion reference change)."]}, "run_times": ["relaxations with the learned potential PET-MAD and D3(BJ) (144 atoms): 65 s on 8 vCPUs (AMD EPYC).", "r²SCAN+rVV10 relaxation in our DFT code, with the learned potential PET-MAD choosing the steps, 11 runs (144 to 148 atoms): 82 to 212 s each on 16 vCPUs (AMD EPYC, Intel Xeon).", "r²SCAN+rVV10 single point in our DFT code, with a search for lower electronic states, 13 runs (144 to 148 atoms): 138 to 973 s each on 16 vCPUs (AMD EPYC, AMD EPYC 9755, Intel Xeon).", "search for the step's paths with the learned potential PET-MAD and D3(BJ), 3 runs (148 to 162 atoms): 1,666 to 8,494 s each on 16 vCPUs (AMD EPYC).", "r²SCAN+rVV10 relaxation of a molecule in our DFT code, with the learned potential PET-MAD choosing the steps (4 atoms): 18 s on 8 vCPUs (AMD EPYC).", "r²SCAN+rVV10 single point of a molecule in our DFT code, with a search for lower electronic states (4 atoms): 20 s on 8 vCPUs (AMD EPYC).", "r²SCAN+rVV10 search for saddles and their ends in our DFT code, with the learned potential PET-MAD choosing the steps (148 atoms): 427 s on 16 vCPUs (AMD EPYC).", "search for the lowest product with the learned potential PET-MAD and D3(BJ) (148 atoms): 348 s on 16 vCPUs (Intel Xeon).", "rev-vdW-DF2 single point in our DFT code, with a search for lower electronic states, 2 runs (144 to 148 atoms): 104 to 164 s each on 16 vCPUs (AMD EPYC, Intel Xeon).", "RPBE single point in our DFT code, with a search for lower electronic states, 2 runs (144 to 148 atoms): 79 to 193 s each on 16 vCPUs (AMD EPYC, AMD EPYC 9755).", "HSE06-D3(BJ) single point in our DFT code, with a search for lower electronic states (148 atoms): 24 s on one H100.", "rev-vdW-DF2 single point of a molecule in our DFT code, with a search for lower electronic states (4 atoms): 9 s on 8 vCPUs (AMD EPYC).", "RPBE single point of a molecule in our DFT code, with a search for lower electronic states (4 atoms): 6 s on 8 vCPUs (AMD EPYC).", "HSE06-D3(BJ) single point of a molecule in our DFT code, with a search for lower electronic states (4 atoms): 12 s on 8 vCPUs (AMD EPYC).", "HSE06-D3(BJ) single point in our DFT code, with a search for lower electronic states (144 atoms): 20 s on one H200.", "rev-vdW-DF2 single points on 2 structures in our DFT code, with a search for lower electronic states (148 atoms): 220 s on 16 vCPUs (Intel Xeon).", "RPBE single points on 2 structures in our DFT code, with a search for lower electronic states (148 atoms): 162 s on 16 vCPUs (AMD EPYC).", "HSE06-D3(BJ) single points on 2 structures in our DFT code, with a search for lower electronic states (148 atoms): 45 s on one H200.", "r²SCAN+rVV10 force constants by finite differences in our DFT code, 3 runs (144 to 148 atoms): 533 to 1,025 s each on 16 vCPUs (AMD EPYC).", "r²SCAN+rVV10 force constants by finite differences in our DFT code (4 atoms): 39 s on 8 vCPUs (AMD EPYC)."]}